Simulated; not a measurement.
{"formula": "TaV6Ru5", "space_group": "Immm", "property": "plasma frequency and Fermi velocity", "method": {"name": "r²SCAN", "program": "The DFT code and BoltzTraP2 26.3.1", "known_error": "In our tests on 28 metals, its plasma frequencies missed the measured ones by 13% in the median and were mostly too high, most of all in the magnets Fe and FeSn, at 1.7 and 2.6 times the measured."}, "notes": ["BoltzTraP2 interpolated the bands from 4232 irreducible k-points. The sums over the Fermi surface are at 300 K, without spin–orbit coupling. The plasma frequency is Drude's, unscreened. All electrons are taken to have one mean free path λ, which isn't calculated. Correlations that make electrons heavier are left out.", "These are the figures of the magnetic order that is given, and can change much with that order."], "caution": "The crystal's structure or ground state is in some doubt; see the notes after the results.", "values": {"plasma_frequency_eV": 4.14, "rms_fermi_velocity_1e5_m_per_s": 3.16, "resistivity_times_mean_free_path_1e-16_ohm_m2": 10.1, "lowest_plasma_frequency_eV": 4.01, "highest_plasma_frequency_eV": 4.34, "resistivity_times_mean_free_path_along_best_axis_1e-16_ohm_m2": 9.16, "resistivity_times_mean_free_path_along_worst_axis_1e-16_ohm_m2": 11.1, "spin_polarisation_of_current_percent": 14}, "structure": {"cell": {"a": 4.25, "b": 6.029, "c": 12.805}, "sites": [["Ta", "2a", 0, 0, 0], ["V", "4h", 0, 0.2481, 0.5], ["V", "8l", 0, 0.2499, 0.167], ["Ru", "2d", 0.5, 0, 0.5], ["Ru", "4i", 0, 0, 0.3347], ["Ru", "4j", 0.5, 0, 0.1705]], "relaxed_in": "r²SCAN", "starting_structure": "a calculated one from the Alexandria database"}, "ground_state": {"method": "r²SCAN", "program": "dft", "energy_above_hull_meV_per_atom": 81, "magnetic_order": "ferromagnetic"}, "notes_on_the_results": {"notes": ["The plasma frequency is 4.34 eV along b, 4.08 along a and 4.01 along c, with a root mean square of 4.14.", "The resistivity times λ is 9.16 × 10⁻¹⁶ Ω m² along b, 10.4 along a and 11.1 along c, with a harmonic mean of 10.1.", "The mean plasma frequency is 3.13 eV for the majority spin and 2.71 eV for the minority spin, which add in squares. In these sums the two spins have 0.72 and 0.18 states per eV and atom, with root-mean-square velocities of 2.67 and 4.61 × 10⁵ m/s. With one relaxation time, the current's spin polarisation is 14%, in favour of the majority spin.", "The remaining notes are on the crystal's structure and ground state.", "DFT often gives a metal weak moments that the real one lacks, so this one's may not be real."]}, "run_times": {"this_property": ["r²SCAN single point with band energies, 22 runs (12 atoms, 540 k-points, spin-polarised): from 30 s (bands at 364 k-points) to 2.6 min (bands at 320 k-points) on 16 vCPUs, summing to 23 min.", "BoltzTraP2, band interpolation and Boltzmann transport, 4 runs (12 atoms): from 8 s (25 bands, 210 irreducible k-points) to 18 s (25 bands, 1,455 irreducible k-points) on 4 vCPUs (Intel Xeon), summing to 49 s.", "BoltzTraP2, band interpolation and Boltzmann transport (12 atoms, 25 bands, 4,232 irreducible k-points): 64 s on 32 vCPUs (Intel Xeon).", "Together these used 6.6 vCPU-hours."]}}